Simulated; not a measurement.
{"property": "core-level binding energies and their shifts (XPS)", "surface": "α-cristobalite SiO₂(101) with 4.9 single silanols per nm²", "species": "What this step leaves on the surface.", "step": "First ligand exchange, on α-cristobalite SiO₂(101) with 4.9 single silanols per nm²: SiH₂(NEt₂)₂ binds at O–H and loses NEt₂ as HNEt₂", "equation": "O–H* + SiH₂(NEt₂)₂ → O–SiH₂(NEt₂)* + HNEt₂", "notation": "A star marks what is bound to the surface. NEt₂ is diethylamido.", "molecules": ["SiH₂(NEt₂)₂, bis(diethylamino)silane (BDEAS)", "HNEt₂, diethylamine"], "structure_from": "r²SCAN+rVV10 in our DFT code relaxed it, after a search with a learned potential. In that functional the step's energy is -1.15 eV, where a negative one is downhill. That doesn't show that the step occurs, and the product may have lower forms.", "series": ["Core levels after a step on several surfaces: SiH₂(NEt₂)₂ binds at X–H and loses NEt₂ as HNEt₂, changing the surface", "Core levels after a step on α-cristobalite SiO₂(101) with 4.9 single silanols per nm²: SiH₂L₂ binds at O–H and loses L as HL, changing the ligand L", "Core levels after a step on α-cristobalite SiO₂(101) with 4.9 single silanols per nm²: a precursor of Si binds at O–H and loses NEt₂ as HNEt₂, changing the rest of the precursor", "Core levels after a step on α-cristobalite SiO₂(101) with 4.9 single silanols per nm²: SiH₂(NEt₂)₂ binds at O–H and loses L as HL, changing which ligand L reacts", "Core levels after a step on α-cristobalite SiO₂(101) with 4.9 single silanols per nm²: SiH₂(NEt₂)₂ loses one NEt₂ after another, the first as it arrives from the gas, changing the number of ligands already lost"], "slab": "The slab was cut from the bulk crystal, with two sheets of tetrahedra. Its lowest layers are held at the bulk's places, and their cut bonds are capped with H. Its top was annealed with the learned potential PET-MAD-S 1.6, and r²SCAN+rVV10 then chose among several forms. Here its cell has 64 O, 33 Si, 27 H, 4 C and N in all, on 1.63 nm², which makes 0.61 of the added species per nm².", "definition": "A binding energy is the energy that takes one electron out of that atom's core shell, with the other electrons relaxed and the nuclei held, as in the main line of an X-ray photoelectron spectrum (XPS). It counts from the clean face's vacuum level, with the substrate's own lines held where they are on the clean face, as spectra are aligned in practice. A measured spectrum counts from the sample's Fermi level, and so lies several eV lower, so it's the distances between the lines here, the substrate's included, that compare with one. A shift is this line less the other, so that a positive one is a higher binding energy. Its initial-state part is the change in the depth of the shell's Kohn–Sham level without a hole, and its final-state part is the rest, which is negative where the hole is better screened. Satellites, multiplets and vibrations are left out.", "method": "Plane-wave PAW DFT in VASP 6.6.1, in r²SCAN, HSE06 and PBEsol, all on that one structure, with a cutoff of 450 eV, real-space projectors, Gaussian smearing of 0.05 eV, the Γ point, and the Coulomb kernel cut off across the vacuum. The PAW files are O, Si_GW, H, C and N_GW. Each energy is the difference of two self-consistent total energies, with and without the hole (ΔSCF). The hole is spherical and has no spin, and the rest of the core is frozen. The runs have no spin. The electron leaves the slab. Our own classical correction turns the thin slab, with a hole in every cell, into a thick solid with one hole. It treats the hole as a charge in a layered dielectric (after Komsa and Pasquarello, Phys. Rev. Lett. 110, 095505, 2013), whose permittivity is the slab's own answer to a field in r²SCAN. With a hole the bands' fillings are held, with few or no empty bands, so VASP's warnings of too few bands and of their order are expected. The energy is minimised until a step gains under 3 meV, or for at most 16 steps (twice, if those still gain over 30), in PBEsol from the ground state's orbitals, and then in each other functional from the last one's. That aims at the state which grows out of the ground state, though where the hole pulls an empty level down, electrons can drift into it. Charges are Bader's, from critic2, and count the hole's own. They're only a rough guide to a shift, since a hole makes its atom's basin swell, and the border between two atoms of one element moves easily. So a species' gain of Bader electrons overstates what the hole draws from the slab, most of all where its atom is bonded to the surface. A bond here is a distance within about 0.4 Å of the sum of two covalent radii. For H that is 0.3 Å, so a line's fragment may be named without an H that bridges to the surface.", "scale": "The calculation gives only differences, so each functional is made to match one measured line of each element, which no shift depends on: Si 2p3/2 at 107.1 eV in SiH4 gas (our estimate from the 107.3 eV that Ozaki et al., 2016 give for Si 2p, which we take for the doublet's centre); N 1s at 405.52 eV in NH3 gas (as given by Jana and Herbert, 2023); C 1s at 290.84 eV in CH4 gas (as given by Wang and Chong, 2025); O 1s at 539.9 eV in H2O gas (as given by Ozaki et al., 2016).", "known_errors": "Our lab check was on OH, water and small molecules on oxides, half of them on TiO₂. r²SCAN missed 14 measured shifts between two lines of one element in one sample by 0.30 eV on average, or 11% of their mean size (HSE06 by 0.31 eV and PBEsol by 0.29 eV), and by 1.1 at most, and had the right sign in 14 of the 14 of 0.2 eV or more. It missed 4 distances between lines of unlike elements by 0.34 eV on average, or 0.16% (HSE06 by 0.26 eV and PBEsol by 0.53 eV), and by 0.5 at most. That met our own marks. It had no case like this one, with such a species on this sort of substrate, so these values' errors may be larger. On the molecules by which we chose the PAW files, r²SCAN's shifts differed on average from those of all-electron PySCF, whose whole core relaxes, by 0.18 eV for Si (7%; 6 molecules; 0.11 eV in the final-state part alone), 0.04 eV for N (1%; 8 molecules; 0.02 eV in the final-state part alone), 0.05 eV for C (1%; 10 molecules; 0.03 eV in the final-state part alone) and 0.03 eV for O (2%; 8 molecules; 0.05 eV in the final-state part alone). In tests on a few insulators and semiconductors, a line moved by 0.03 eV on average and 0.16 at most with the holes twice as far apart, at the same coverage (21 holes, in PBEsol); by 0.03 eV on average and 0.10 at most with a thicker slab (9 holes, in PBEsol); by 0.01 eV on average and 0.08 at most with a finer k-mesh (15 holes, in PBEsol); by 0.03 eV on average and 0.13 at most with a cutoff of 600 eV and exact projectors (9 holes, in r²SCAN). Between our thin slabs of one compound, the distance of the substrate's own lines from each other varies by up to about 0.4 eV (0.7 in SrTiO₃). No shift of a surface species from a free molecule was checked against measurements, and such a one also has the error of the face's vacuum level. The lines are for this coverage, and include the field of the species in the other cells. In three PBEsol tests outside metals, a quarter of the coverage moved a line by 0.14 to 0.37 eV, or 14 to 27% of the species' change to the vacuum level. A line also depends on its structure: bonds 0.02 Å shorter moved one molecule's Hf 4f by 0.22 eV.", "substrate": {"about": "Its own lines are of a hole on one atom near the clean slab's middle, which is only 4 Å under its outermost atoms, moved by their initial-state shifts to the mean of that element's atoms there.", "binding_energy_eV": {"Si 2p3/2": {"r²SCAN": 108.64, "HSE06": 108.69, "PBEsol": 108.4}, "O 1s": {"r²SCAN": 537.97, "HSE06": 537.95, "PBEsol": 537.94}}, "electronic_permittivity_in_the_slab's_middle_in_r²SCAN": 2.2, "change_of_the_vacuum_level_from_the_clean_face's_in_r²SCAN_eV": -0.55}, "lines": [{"line": "Si 2p3/2", "atom": "Si1", "which_is": "Si in C4H12NSi, bonded to 2 H and N, and to O of the surface", "atoms_like_it_with_itself": 1, "bond_lengths_ang": {"H": [1.48, 1.48], "N": [1.75], "surface O": [1.63]}, "height_over_the_clean_face's_outermost_heavy_atom_ang": 1.6, "binding_energy_eV": {"r²SCAN": 107.43, "HSE06": 107.47, "PBEsol": 107.31}, "shifts": [{"from": "the substrate's own line", "eV": {"r²SCAN": -1.22, "HSE06": -1.22, "PBEsol": -1.09}, "initial-state_part_in_r²SCAN_eV": -1.03, "final-state_part_in_r²SCAN_eV": -0.19}, {"from": "free SiH2(NEt2)2's Si bonded to 2 H and 2 N", "eV": {"r²SCAN": 1.31, "HSE06": 1.31, "PBEsol": 1.25}, "initial-state_part_in_r²SCAN_eV": 1.64, "final-state_part_in_r²SCAN_eV": -0.33}], "in_r²SCAN": {"bader_charge_without_and_with_the_hole_e": [2.9, 2.53], "species'_gain_of_bader_electrons_with_the_hole": 0.23, "correction_for_the_hole's_images_already_included_eV": 2.24}}, {"line": "N 1s", "atom": "N2", "which_is": "N in C4H12NSi, bonded to 2 C and Si", "atoms_like_it_with_itself": 1, "bond_lengths_ang": {"C": [1.48, 1.49], "Si": [1.75]}, "hydrogen_bonds": ["accepted from O, 1.65 Å from the H"], "height_over_the_clean_face's_outermost_heavy_atom_ang": 1.7, "binding_energy_eV": {"r²SCAN": 404.42, "HSE06": 404.49, "PBEsol": 404.58}, "shifts": [{"from": "free SiH2(NEt2)2's N bonded to 2 C and Si", "eV": {"r²SCAN": 0.88, "HSE06": 0.92, "PBEsol": 0.87}, "initial-state_part_in_r²SCAN_eV": 1.47, "final-state_part_in_r²SCAN_eV": -0.59}], "in_r²SCAN": {"bader_charge_without_and_with_the_hole_e": [-1.51, -1.33], "species'_gain_of_bader_electrons_with_the_hole": 0.13, "correction_for_the_hole's_images_already_included_eV": 2.27}}, {"line": "C 1s", "atom": "C3", "which_is": "C in C4H12NSi, bonded to 2 H, N and C", "atoms_like_it_with_itself": 2, "bond_lengths_ang": {"H": [1.09, 1.1], "N": [1.49], "C": [1.52]}, "height_over_the_clean_face's_outermost_heavy_atom_ang": 1.8, "binding_energy_eV": {"r²SCAN": 291.27, "HSE06": 291.31, "PBEsol": 291.26}, "shifts": [{"from": "free SiH2(NEt2)2's C bonded to 2 H, N and C", "eV": {"r²SCAN": 0.11, "HSE06": 0.11, "PBEsol": 0.07}, "initial-state_part_in_r²SCAN_eV": 0.72, "final-state_part_in_r²SCAN_eV": -0.61}], "in_r²SCAN": {"bader_charge_without_and_with_the_hole_e": [0.43, -0.75], "species'_gain_of_bader_electrons_with_the_hole": 0.08, "range_of_the_like_atoms'_initial-state_shifts_from_this_one_eV": [0.0, 0.24], "correction_for_the_hole's_images_already_included_eV": 2.26}}, {"line": "C 1s", "atom": "C4", "which_is": "C in C4H12NSi, bonded to 3 H and C", "atoms_like_it_with_itself": 2, "bond_lengths_ang": {"H": [1.09, 1.09, 1.09], "C": [1.52]}, "height_over_the_clean_face's_outermost_heavy_atom_ang": 1.7, "binding_energy_eV": {"r²SCAN": 290.38, "HSE06": 290.39, "PBEsol": 290.36}, "shifts": [{"from": "free SiH2(NEt2)2's C bonded to 3 H and C", "eV": {"r²SCAN": 0.18, "HSE06": 0.18, "PBEsol": 0.13}, "initial-state_part_in_r²SCAN_eV": 0.7, "final-state_part_in_r²SCAN_eV": -0.52}], "in_r²SCAN": {"bader_charge_without_and_with_the_hole_e": [0.01, -1.1], "species'_gain_of_bader_electrons_with_the_hole": 0.06, "range_of_the_like_atoms'_initial-state_shifts_from_this_one_eV": [0.0, 0.26], "correction_for_the_hole's_images_already_included_eV": 2.25}}, {"line": "O 1s", "atom": "O5", "which_is": "surface O bonded to Si, and to Si of the species", "atoms_like_it_with_itself": 1, "bond_lengths_ang": {"Si": [1.61], "species Si": [1.63]}, "height_over_the_clean_face's_outermost_heavy_atom_ang": 0.0, "binding_energy_eV": {"r²SCAN": 537.95, "HSE06": 537.9, "PBEsol": 537.95}, "shifts": [{"from": "the substrate's own line", "eV": {"r²SCAN": -0.02, "HSE06": -0.05, "PBEsol": 0.0}, "initial-state_part_in_r²SCAN_eV": 0.0, "final-state_part_in_r²SCAN_eV": -0.02}], "in_r²SCAN": {"bader_charge_without_and_with_the_hole_e": [-1.63, -0.91], "correction_for_the_hole's_images_already_included_eV": 2.12}}], "agreement_of_the_functionals": {"shifts_whose_sign_they_agree_on": 4, "shifts_whose_sign_they_disagree_on": 0, "other_shifts_within_0.1_eV_of_zero_in_one_or_more": 2, "their_mean_span": "0.06 eV, or 10% of the shifts' mean size"}, "clean_face's_top_atoms'_binding_energies_in_r²SCAN_eV": ["O bonded to H and Si, 0.3 Å deep: 538.52", "Si bonded to 4 O, 1.4 Å deep: 108.74", "O bonded to 2 Si, 1.3 Å deep: 538.13", "Si bonded to 4 O, 1.8 Å deep: 108.64", "O bonded to 2 Si, 1.9 Å deep: 538.04", "Si bonded to 4 O, 2.3 Å deep: 108.73", "O bonded to 2 Si, 2.9 Å deep: 537.98", "Si bonded to 4 O, 2.9 Å deep: 108.63"], "structure": {"about": "In Å, with z along the outward normal. The atoms with lines are numbered, and the rest of the species and the slab's nearest atoms follow.", "cell_ang": [[12.857, 0.0, 0.0], [-2.052, 12.692, 0.0], [0.0, 0.0, 23.0]], "atoms": ["Si1 0.00 0.00 0.00", "N2 -1.53 -0.83 0.16", "C3 -1.41 -2.31 0.19", "C4 -2.74 -3.03 0.09", "O5 0.57 -0.16 -1.52", "H 1.02 -0.59 0.89", "H -0.26 1.42 0.32", "C -2.47 -0.26 1.16", "C -2.11 -0.55 2.61", "H -3.33 -2.69 -0.76", "H -3.35 -2.92 0.99", "H -2.56 -4.10 -0.05", "H -0.89 -2.63 1.10", "H -0.78 -2.59 -0.65", "H -2.50 0.82 0.99", "H -3.47 -0.64 0.93", "H -2.11 -1.62 2.81", "H -1.13 -0.15 2.86", "H -2.84 -0.09 3.27", "Si 0.75 0.54 -2.96", "H -2.39 -0.52 -1.21", "O 0.90 -3.72 -1.81", "O 0.97 -0.60 -4.08", "O -0.60 1.35 -3.32", "O 2.00 1.56 -2.89", "O -3.01 -0.25 -1.97", "O -2.26 -2.46 -3.34", "H -3.13 1.86 -1.63", "H 1.81 -3.55 -1.54", "O -3.42 -4.83 -2.87", "Si -3.10 -1.07 -3.36", "O -3.30 2.82 -1.60", "O -4.61 -1.52 -3.71", "Si -2.36 -4.02 -3.79", "Si 0.67 -4.30 -3.31", "O -0.89 -4.63 -3.54", "O 3.17 -1.78 -3.33"]}, "run_times": ["the ground state of a slab in VASP, in PBEsol and then r²SCAN and then HSE06, with its answer to a field (129 atoms): 1,246 s on 16 vCPUs (AMD EPYC).", "a core hole of a slab in VASP, in PBEsol and then r²SCAN and then HSE06, 5 runs (129 atoms): 556 to 989 s each on 16 vCPUs (AMD EPYC, Intel Xeon)."]}